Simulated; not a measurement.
{"formula": "LiIO3", "space_group": "P6_3", "property": "relaxed structure and formation energy", "method": {"name": "r²SCAN", "program": "our DFT code", "known_error": "On oxides and halides in our tests, it missed measured formation enthalpies by 0.07 eV per atom and volumes by 1% on average. Its competing phases and elements may have used one too. Put on one zero, their energies agreed within 0.13 meV per atom in nine of ten, but about one magnetic run in fifty ended in another state."}, "notes": ["A learned potential took the relaxation's first steps, and DFT finished it. No distortion of lower symmetry was looked for, except any that an order of spins or orbitals brings, so the crystal may be unstable against one.", "The values with spin–orbit coupling rest on a further run, with no atom moved. All the others leave it out. In our tests on six compounds, our DFT code and VASP differed by 0.01 eV per atom on average in the coupling's effect on the formation energy.", "The hull is built from a list of measured and predicted phases of these elements, in the same method. Most of those were relaxed by a learned potential and then loosely by DFT, which in a few left the potential's cell as it was.", "The formation energy is relative to bcc Li, solid I₂ and O₂ molecules.", "The gap in r²SCAN is typically 20 to 30% too narrow, by our tests."], "structure": {"cell": {"a": 5.477, "c": 5.142}, "sites": [["Li", "2a", 0, 0, 0], ["I", "2b", "1/3", "2/3", 0.0716], ["O", "6c", 0.0956, 0.7551, 0.2376]], "relaxed_in": "r²SCAN", "before_relaxation": {"source": "a measured one from the Crystallography Open Database", "space_group": "P6_3", "cell": {"a": 5.478, "c": 5.17}, "sites": [["Li", "2a", 0, 0, 0], ["I", "2b", "1/3", "2/3", 0.089], ["O", "6c", 0.094, 0.7515, 0.2542]]}}, "values": {"formation_energy_eV_per_atom": -0.999, "energy_above_hull_meV_per_atom": 0, "cohesive_energy_eV_per_atom": 3.27, "band_gap_eV": 4.26, "gap_is_direct": false, "least_direct_gap_eV": 4.38, "density_g_per_cm3": 4.52, "volume_Å3_per_atom": 13.36, "magnetic_order": "none", "formation_energy_with_spin_orbit_eV_per_atom": -0.986, "band_gap_with_spin_orbit_eV": 4.19, "least_direct_gap_with_spin_orbit_eV": 4.24, "dimensions_of_bonding": 3, "is_polar": true, "nearest_neighbours_Å": {"I–O": 1.81, "Li–O": 2.07}, "neighbours": {"Li": "6 O (3 at 2.07 and 3 at 2.14 Å) [LiO₆ octahedron, angles 85 to 93°]", "I": "3 O at 1.81 Å [IO₃ trigonal pyramid]", "O": "1 I at 1.81 Å and 2 Li at 2.07 and 2.14 Å"}, "shortest_distances_of_other_pairs_Å": {"Li–Li": 2.57}, "lowest_mixture_of_other_formulas": [{"formula": "LiI3O8", "space_group": "P-4", "share_of_atoms": 0.635, "formation_energy_eV_per_atom": -0.533, "structure_is_by_analogy": true}, {"formula": "Li5IO6", "space_group": "P3_112", "share_of_atoms": 0.353, "formation_energy_eV_per_atom": -1.684, "structure_is_from": "the Materials Project"}, {"formula": "I2", "share_of_atoms": 0.012}], "energy_above_that_mixture_meV_per_atom": -66}, "measured": ["Measured at an unlisted temperature: a = 5.478 Å and c = 5.170 Å (Acta Crystallographica 21, 841, 1966; COD 2310421). The relaxed volume is 0.6% smaller. In the measured cell, the relaxed fractional coordinates put every atom within 0.07 Å of its measured place.", "The measured band gap is 4.43 eV, an indirect gap, at room temperature, taken here to be of the form with space group P6_3 (quoted by Van Troeye et al., Optical Materials, 2014).", "The measured linear thermal expansion is 48 × 10⁻⁶/K, along c, at 298 K (quoted by Wikipedia).", "The measured linear thermal expansion is 28 × 10⁻⁶/K, in the basal plane, at 298 K (quoted by Wikipedia).", "The measured static permittivity is 6.4, along c, by dielectric measurement at gigahertz frequencies (quoted by Van Troeye et al., Optical Materials, 2014).", "The measured static permittivity is 8.2, in the basal plane, by dielectric measurement at gigahertz frequencies (quoted by Van Troeye et al., Optical Materials, 2014).", "The measured refractive index is 1.719, for light of 1,060 nm polarised along c (quoted by Nie, arXiv:0704.2323, 2007).", "The measured refractive index is 1.86, for light of 1,060 nm polarised in the basal plane (quoted by Nie, arXiv:0704.2323, 2007).", "The measured elastic constants are C₁₁ = 82.9 GPa and C₄₄ = 17.8 GPa, at room temperature, by ultrasonic pulse-echo overlap, on a single crystal (quoted by Yousefpour and Bhattacharya, arXiv:2612.09144, 2026).", "A measured gap includes the effects of vibrations and of spin–orbit coupling, which usually narrow it, and an optical one is lower again by the exciton's binding. Where the gap is indirect, a value that isn't said to be direct or indirect may be the lowest direct gap.", "Measured: density 4.502 g/cm³ (305 K).", "Measured: density 4.49 g/cm³.", "Measured: formation enthalpy -122.35 kcal/mol (298 K).", "Measured: formation enthalpy -120.31 kcal/mol (298 K).", "Measured: optical gap 4.0 eV (single crystal, approximate one-photon absorption edge).", "Measured: volume 13.44 Å³/atom (diffraction)."], "repeats": [{"of": "relaxation and ground state", "report": ["VASP relaxed LiIO₃ again in r²SCAN, from our DFT code's structure but with its own starting spins, with VASP's own PAW files and energies of the elements. Our DFT code's values are in brackets.", "It has space group P6_3, with a = 5.473 Å (5.477 Å), c = 5.137 Å (5.142 Å), and no atom shifted by more than 0.011 Å within the cell.", "Formation energy: −1.033 eV per atom (−0.999).", "Volume: 13.32 Å³ per atom (13.36).", "Gap: 4.28 eV (4.26)."], "run_times": {"this_calculation": ["The learned potential PET-OMat, finite-difference Hessian to precondition DFT's relaxation (10 atoms): 10 s on 4 vCPUs (AMD EPYC)."]}}], "notes_on_the_results": {"notes": ["Through its 6 O, Li shares faces with 2 Li, and corners with 6 I. Through its 3 O, I shares corners with 6 Li.", "Another structure of this formula, one from the Materials Project in space group P4_2/n, lies 1 meV per atom below the crystal, which counts as a tie, and its volume is about 9% larger.", "The relaxed crystal is itself among the listed phases, one from the Materials Project, and the Materials Project or the COD lists a sample in its space group.", "No moments survive from a start with parallel spins.", "The band gap is indirect, from a point near k = (0.23, 0.06, 0) to K. The least direct gap lies at a point near k = (0.33, 0.33, 0.06). Here k is in the reciprocal axes of the conventional cell."]}, "run_times": {"relaxation_and_ground_state": ["Our DFT code, r²SCAN single point, 3 runs (10 atoms): from 7 s (4×4×4 k-mesh) to 10 s (392 k-points) on 4 vCPUs (AMD EPYC), summing to 25 s.", "Our DFT code, r²SCAN relaxation (10 atoms, 5×5×5 k-mesh, 8 steps): 12 s on 4 vCPUs (AMD EPYC).", "Our DFT code, r²SCAN single point with band energies, 3 runs (10 atoms, 5×5×5 k-mesh): from 9 s (bands at 74 k-points) to 9 s (bands at 44 k-points) on 4 vCPUs (AMD EPYC), summing to 27 s.", "Our DFT code, r²SCAN+SOC single point with band energies (10 atoms, 4×4×4 k-mesh, bands at 13 k-points): 17 s on 4 vCPUs (AMD EPYC).", "Together these used 5.4 vCPU-minutes."]}}